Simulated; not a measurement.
{"film": "amorphous In–Ga–Zn oxide (In:Ga:Zn = 1:3:6)", "defect": "none", "method": "Plane-wave PAW DFT in VASP 6.6.1, with the potentials In_d, Ga_d_GW, Zn, O and H, at 450 eV, in a periodic amorphous cell of about 72 metal atoms, made self-consistent at the one k-point (¼, ¼, ¼). Each run begins with a rough one in PBEsol, which in a charged cell gives a BRMIX warning, as it starts from neutral atoms. Every run is a single point at a structure that r²SCAN relaxed in our DFT code, in a cell that a learned potential had quenched. r²SCAN and LAK are meta-GGAs, and HSE06 is a screened hybrid. A quadrupole coupling, as NMR sees it, is C_Q = eQV_zz/h, where V_zz is the largest principal value in size of the electric field gradient at the nucleus, with the atoms at rest and no spin. η is that tensor's asymmetry, from 0 to 1, and near 1 the sign of C_Q means little. Q is 2.85783 for ²H, −25.58 for ¹⁷O, 772 for ¹¹⁵In, 107 for ⁷¹Ga and 122 for ⁶⁷Zn, in mb (Pyykkö, Mol. Phys. 116, 1328, 2018), the last good to 8%. The cores are frozen, so their polarisation is left out. Semicore r²SCAN frees the s and p shells under the metals' d shells, with their _sv_GW potentials at 520 eV. In, Ga and Zn count as bonded to O within 2.65, 2.35 and 2.5 Å, and to H within 2.45, 2.2 and 2.25, and H to O within 1.3.", "film's_making": "The film is modelled by 8 cubic, periodic and stoichiometric cells of 154 atoms, with no surface and no hydrogen of their own. A learned potential cooled each from a melt, at 10 K/ps from 1,900 to 700 K, at no pressure. r²SCAN relaxed the cells to zero pressure, though a cube keeps a shear stress of about 1 GPa, and aged them: it put a vacancy (neutral, and +2) or a proton at each O, or a hydride beside each metal atom, relaxed, undid that and relaxed again, and kept any form that was over 0.04 eV lower with no O–O or metal–metal bond. A wider search can still find lower ones. A sputtered or ALD film isn't made so, and its structure may differ.", "known_errors": "Against PySCF's r²SCAN with all electrons in 11 small molecules, the gradients at In, Ga and Zn were on average 10 to 12% too small with the usual potentials, and 2 to 4% with semicore ones, which free the next s and p shells. With either they were about 4% too small at O, and 3% too large at H. In four cells of amorphous InGaZnO₄, semicore potentials raised In's by 10%, Ga's by 9% and Zn's by 4%. No value here is corrected for that. In five defects' cells with the usual potentials, a cutoff of 600 eV or four k-points moved an element's in r²SCAN by under 1% on average. No larger cell was tried, and no second code has repeated a film.", "lab_check": "Against seven measured couplings of Zn, Ga and O in crystalline oxides and hydroxides, r²SCAN's median miss was 20%, which misses our bar of 15%, LAK's 20% and HSE06's 18%. r²SCAN's were 20 to 26% too small at three Ga, 43% at the one Zn, and up to 17% too large at three O. With semicore potentials, which we tried afterwards, its median miss was 18%. We found none at In or H, or in a film.", "series": "Quadrupole couplings: perfect cells of amorphous In–Ga–Zn oxide (In:Ga:Zn = 1:3:6)", "cell": {"name": "cell 8", "atoms": "In7 Ga21 Zn42 O84", "side_Å": 12.48, "film's_density_g/cm³": 5.44}, "¹¹⁵In": {"columns": "the atom (and its neighbours), its shortest and longest bonds in Å, C_Q in MHz in r²SCAN, LAK, HSE06 and semicore r²SCAN, and η in r²SCAN", "rows": ["0 (5 O) 2.05 2.17 -149 -147 -157 -164 0.84", "1 (5 O) 2.09 2.21 194 -192 -206 -211 0.99", "2 (5 O) 2.11 2.21 219 217 230 257 0.69", "3 (5 O) 2.00 2.31 -378 -373 -403 -413 0.46", "4 (5 O) 2.06 2.18 302 298 318 340 0.48", "5 (5 O) 2.08 2.28 100 99 106 104 0.71", "6 (6 O) 2.10 2.36 -191 -188 -200 -205 0.91"], "mean_size_of_C_Q_MHz": {"all": {"r²SCAN": 219, "LAK": 216, "HSE06": 231, "semicore r²SCAN": 242}, "the 6 with 5 O": {"r²SCAN": 224, "LAK": 221, "HSE06": 237, "semicore r²SCAN": 248}}}, "⁷¹Ga": {"columns": "the atom (and its neighbours), its shortest and longest bonds in Å, C_Q in MHz in r²SCAN, LAK, HSE06 and semicore r²SCAN, and η in r²SCAN", "rows": ["7 (4 O) 1.82 1.87 11.8 11.8 12.3 13.0 0.52", "8 (4 O) 1.81 1.86 17.6 17.4 18.2 19.2 0.57", "9 (4 O) 1.84 1.90 20.4 20.5 21.1 22.9 0.61", "10 (4 O) 1.81 1.87 18.0 18.0 18.6 19.4 0.51", "11 (4 O) 1.82 1.91 16.0 16.1 16.7 17.8 0.37", "12 (4 O) 1.85 1.90 -17.0 -17.1 -17.7 -19.1 0.87", "13 (4 O) 1.85 1.87 9.1 9.2 9.6 -9.9 0.97", "14 (4 O) 1.82 1.87 10.3 10.2 10.6 11.3 0.76", "15 (4 O) 1.82 1.95 19.8 19.9 20.7 21.6 0.89", "16 (4 O) 1.81 1.83 -5.0 -5.0 -5.3 -5.2 0.53", "17 (4 O) 1.80 1.87 26.2 26.1 27.0 28.7 0.25", "18 (4 O) 1.80 1.88 -15.6 -15.6 -16.4 -17.2 0.42", "19 (4 O) 1.82 1.89 -9.4 -9.4 -9.8 -10.1 0.53", "20 (4 O) 1.83 1.92 15.7 15.7 16.2 17.2 0.55", "21 (4 O) 1.79 1.92 15.9 16.1 16.6 17.4 0.40", "22 (4 O) 1.82 1.88 6.4 6.3 6.5 7.1 0.81", "23 (4 O) 1.83 1.94 -10.8 -10.8 -11.4 -11.9 0.83", "24 (5 O) 1.85 2.04 -18.7 -18.8 -19.5 -20.0 0.32", "25 (4 O) 1.83 1.87 14.0 14.0 14.5 15.2 0.17", "26 (4 O) 1.82 1.90 10.6 10.7 11.1 11.9 0.58", "27 (4 O) 1.83 1.86 -7.1 -7.2 -7.4 -7.8 0.85"], "mean_size_of_C_Q_MHz": {"all": {"r²SCAN": 14.1, "LAK": 14.1, "HSE06": 14.6, "semicore r²SCAN": 15.4}, "the 20 with 4 O": {"r²SCAN": 13.8, "LAK": 13.9, "HSE06": 14.4, "semicore r²SCAN": 15.2}}}, "⁶⁷Zn": {"columns": "the atom (and its neighbours), its shortest and longest bonds in Å, C_Q in MHz in r²SCAN, LAK, HSE06 and semicore r²SCAN, and η in r²SCAN", "rows": ["28 (4 O) 1.92 2.05 17.2 17.5 17.6 17.6 0.75", "29 (4 O) 1.96 2.07 16.1 16.4 16.5 16.9 0.77", "30 (3 O) 1.84 1.93 52.4 53.3 53.1 54.2 0.31", "31 (4 O) 1.84 2.24 -37.2 -37.3 -39.6 -39.1 0.78", "32 (4 O) 1.93 2.02 14.5 14.8 14.9 14.9 0.52", "33 (4 O) 1.93 2.00 12.6 12.8 12.8 13.1 0.63", "34 (4 O) 1.98 2.03 -15.0 -15.3 -15.7 -15.8 0.71", "35 (5 O) 1.87 2.41 -30.6 -30.9 -32.1 -32.1 0.50", "36 (4 O) 1.93 2.05 -17.8 -18.1 -18.6 -18.7 0.82", "37 (4 O) 1.89 2.10 31.8 32.4 32.3 32.7 0.72", "38 (4 O) 1.89 2.10 -18.9 -19.1 -19.7 -18.4 0.64", "39 (4 O) 1.88 2.06 24.1 24.5 24.7 25.0 0.91", "40 (4 O) 1.89 2.05 -18.4 -18.4 -19.1 -19.4 0.91", "41 (4 O) 1.92 2.10 20.3 20.5 20.8 21.7 0.87", "42 (4 O) 1.92 2.00 23.9 24.5 24.2 24.9 0.30", "43 (4 O) 1.92 2.04 -17.3 -17.6 -18.1 -18.2 0.72", "44 (4 O) 1.91 2.06 -21.9 -22.2 -22.7 -23.1 0.30", "45 (4 O) 1.95 2.06 8.6 8.7 8.9 9.5 0.51", "46 (4 O) 1.93 2.11 -23.8 -24.1 -24.9 -24.6 0.69", "47 (4 O) 1.96 2.07 -15.1 -15.4 -15.6 -14.7 0.80", "48 (4 O) 1.90 2.00 -15.4 -15.6 -16.0 -16.3 0.66", "49 (4 O) 1.94 2.11 -23.9 -24.2 -25.1 -25.7 0.62", "50 (4 O) 1.93 2.12 20.0 20.5 20.8 20.6 0.81", "51 (5 O) 1.93 2.45 22.3 22.8 23.0 23.3 0.73", "52 (4 O) 1.92 2.06 -19.7 -20.0 -20.6 -21.1 0.69", "53 (4 O) 1.86 2.25 34.3 34.9 -35.4 -35.5 0.97", "54 (4 O) 1.90 2.02 14.7 14.8 14.8 15.4 0.38", "55 (4 O) 1.87 2.32 -35.3 -35.7 -36.7 -35.8 0.76", "56 (4 O) 1.93 2.03 25.9 26.3 26.3 26.9 0.46", "57 (5 O) 1.99 2.40 9.7 9.8 9.8 9.7 0.35", "58 (4 O) 1.92 2.03 16.0 16.4 16.5 15.8 0.63", "59 (4 O) 1.90 2.07 -25.9 -26.1 -27.0 -26.6 0.59", "60 (4 O) 1.96 2.02 33.3 33.9 33.6 34.7 0.31", "61 (4 O) 1.97 2.09 17.8 18.0 18.0 19.4 0.07", "62 (4 O) 1.93 2.03 -19.1 -19.4 -20.0 -19.5 0.86", "63 (4 O) 1.90 2.10 -19.9 -20.2 -20.8 -21.3 0.67", "64 (4 O) 1.94 2.03 20.1 20.5 20.2 20.9 0.60", "65 (3 O) 1.83 2.10 49.7 50.1 -51.2 52.6 0.94", "66 (4 O) 1.90 2.32 31.2 31.8 31.8 33.0 0.94", "67 (4 O) 1.87 1.99 20.7 21.3 21.0 20.9 0.94", "68 (4 O) 1.91 2.01 -21.2 -21.5 -22.1 -21.5 0.92", "69 (3 O) 1.85 1.90 59.1 60.0 59.7 60.6 0.14"], "mean_size_of_C_Q_MHz": {"all": {"r²SCAN": 23.6, "LAK": 24.0, "HSE06": 24.3, "semicore r²SCAN": 24.6}, "the 3 with 3 O": {"r²SCAN": 53.7, "LAK": 54.5, "HSE06": 54.7, "semicore r²SCAN": 55.8}, "the 36 with 4 O": {"r²SCAN": 21.4, "LAK": 21.7, "HSE06": 22.0, "semicore r²SCAN": 22.2}, "the 3 with 5 O": {"r²SCAN": 20.9, "LAK": 21.2, "HSE06": 21.7, "semicore r²SCAN": 21.7}}}, "¹⁷O": {"columns": "the atom (and its neighbours), its shortest and longest bonds in Å, C_Q in MHz in r²SCAN, LAK, HSE06 and semicore r²SCAN, and η in r²SCAN", "rows": ["70 (InZn3) 1.98 2.09 1.32 1.16 1.44 1.33 0.21", "71 (Ga2Zn2) 1.85 2.25 -2.41 -2.28 -2.55 -2.42 0.62", "72 (Zn4) 1.93 2.06 1.93 1.82 1.97 1.92 0.36", "73 (GaZn2) 1.81 1.97 -4.44 -4.25 -4.58 -4.45 0.96", "74 (GaZn3) 1.88 2.10 2.39 2.28 2.46 2.38 0.40", "75 (Ga2Zn2) 1.88 2.11 1.46 1.44 1.54 1.47 0.49", "76 (Ga2Zn) 1.84 1.95 4.05 3.75 4.25 4.06 0.83", "77 (Ga2Zn) 1.82 2.02 5.78 5.38 5.96 5.79 0.55", "78 (GaZn3) 1.85 2.06 -3.83 -3.64 -3.97 -3.85 0.82", "79 (GaZn3) 1.87 2.03 -2.10 -1.96 -2.22 -2.12 0.47", "80 (InZn3) 1.98 2.15 1.88 1.73 1.98 1.87 0.88", "81 (GaZn3) 1.92 2.03 1.97 1.82 2.09 1.97 0.82", "82 (InGa2Zn) 1.84 2.40 -4.02 -3.76 -4.22 -4.03 0.98", "83 (GaZn2) 1.85 1.97 5.34 5.01 5.49 5.34 0.46", "84 (GaZn3) 1.82 2.41 3.57 3.35 3.72 3.57 0.76", "85 (Zn4) 1.92 2.32 2.41 2.26 2.44 2.39 0.77", "86 (Ga2Zn2) 1.86 2.10 2.50 2.34 2.63 2.52 0.76", "87 (Zn4) 2.02 2.06 -1.48 -1.39 -1.53 -1.47 0.72", "88 (GaZn2) 1.83 1.93 4.21 3.91 4.38 4.21 0.66", "89 (Ga2Zn) 1.84 2.01 5.15 4.85 5.30 5.16 0.59", "90 (InZn2) 1.84 2.05 5.14 4.67 5.39 5.15 0.61", "91 (Ga2Zn) 1.85 1.96 4.95 4.61 5.14 4.96 0.68", "92 (Ga3) 1.88 1.92 4.50 4.24 4.66 4.51 0.53", "93 (InZn3) 1.98 2.18 4.89 4.67 5.01 4.88 0.43", "94 (In3) 2.09 2.28 5.34 4.95 5.62 5.33 0.68", "95 (Ga2Zn2) 1.90 2.32 -3.93 -3.77 -4.08 -3.95 0.65", "96 (Ga2Zn) 1.79 1.95 3.94 3.60 4.18 3.95 0.69", "97 (InGaZn2) 1.87 2.15 2.58 2.45 2.72 2.57 0.59", "98 (InZn3) 1.93 2.19 1.74 1.67 1.80 1.74 0.67", "99 (GaZn2) 1.81 1.97 4.60 4.31 4.77 4.59 0.23", "100 (Zn3) 1.86 1.93 4.34 4.10 4.42 4.34 0.34", "101 (InGaZn) 1.82 2.12 -4.40 -4.21 -4.55 -4.39 0.44", "102 (InGaZn) 1.83 2.06 4.36 4.06 4.58 4.36 0.27", "103 (Ga2Zn) 1.82 1.98 5.54 5.09 5.75 5.55 0.22", "104 (InZn3) 1.94 2.36 -2.79 -2.56 -2.84 -2.77 0.13", "105 (InZn3) 1.85 2.18 -1.59 -1.52 -1.58 -1.60 0.75", "106 (GaZn2) 1.84 1.98 -4.45 -4.26 -4.62 -4.45 0.93", "107 (InGa2) 1.83 2.31 5.36 5.02 5.58 5.38 0.24", "108 (GaZn2) 1.83 1.97 4.18 3.88 4.34 4.18 0.66", "109 (InZn2) 1.90 2.11 5.17 4.80 5.38 5.17 0.47", "110 (GaZn3) 1.86 2.11 -2.23 -2.11 -2.36 -2.25 0.17", "111 (InZn3) 1.90 2.21 -2.65 -2.53 -2.80 -2.66 0.78", "112 (InZn2) 1.84 2.13 5.72 5.41 5.91 5.72 0.12", "113 (Ga2Zn) 1.85 2.12 4.39 4.07 4.61 4.40 0.81", "114 (Zn4) 1.91 1.98 1.32 1.33 1.30 1.32 0.37", "115 (Zn4) 1.87 2.10 -2.39 -2.31 -2.45 -2.37 0.92", "116 (Ga2Zn) 1.82 1.94 4.26 3.95 4.43 4.27 0.37", "117 (Zn4) 1.93 2.07 1.01 1.03 0.98 1.00 0.56", "118 (In2Zn) 1.91 2.08 4.60 4.16 4.88 4.60 0.08", "119 (GaZn3) 1.83 2.22 3.32 3.17 3.42 3.31 0.42", "120 (GaZn2) 1.85 2.03 5.63 5.31 5.77 5.63 0.40", "121 (Ga2Zn) 1.81 1.98 4.93 4.54 5.14 4.94 0.61", "122 (InGaZn2) 1.90 2.24 4.50 4.24 4.67 4.49 0.95", "123 (GaZn2) 1.86 1.89 4.89 4.68 5.01 4.89 0.15", "124 (Zn3) 1.83 1.95 5.22 4.96 5.36 5.22 0.28", "125 (InGaZn) 1.80 2.20 3.27 3.04 3.40 3.27 0.75", "126 (GaZn2) 1.83 1.99 4.07 3.76 4.23 4.07 0.75", "127 (GaZn3) 1.86 2.09 -3.04 -2.98 -3.12 -3.05 0.22", "128 (In2Zn2) 1.90 2.33 -2.89 -2.76 -2.99 -2.87 0.62", "129 (Ga2Zn) 1.84 1.95 4.66 4.29 4.90 4.67 0.52", "130 (GaZn2) 1.83 1.97 4.23 3.87 4.44 4.24 0.25", "131 (InGaZn2) 1.94 2.20 1.98 1.89 1.92 1.98 0.42", "132 (GaZn3) 1.87 2.05 2.41 2.28 2.49 2.41 0.89", "133 (In2Ga) 1.81 2.14 3.93 3.60 4.09 3.94 0.29", "134 (GaZn3) 1.89 2.12 3.54 3.31 3.69 3.53 0.90", "135 (Ga3) 1.85 1.88 5.81 5.43 6.03 5.84 0.25", "136 (InGaZn) 1.82 2.17 5.39 5.13 5.55 5.39 0.72", "137 (InGaZn) 1.82 2.12 3.94 3.73 4.11 3.95 0.38", "138 (InGa2) 1.84 2.11 4.80 4.48 4.99 4.81 0.44", "139 (GaZn2) 1.82 1.97 5.14 4.80 5.35 5.15 0.36", "140 (GaZn3) 1.85 2.45 2.57 2.40 2.70 2.58 0.81", "141 (InGaZn2) 1.85 2.21 2.48 2.40 2.53 2.47 0.80", "142 (In2Zn2) 1.99 2.16 -1.75 -1.75 -1.79 -1.73 0.41", "143 (Ga2Zn) 1.85 2.10 5.62 5.29 5.82 5.63 0.93", "144 (GaZn3) 1.88 2.10 -1.86 -1.74 -2.00 -1.89 0.54", "145 (InZn2) 1.93 2.00 4.97 4.71 5.11 4.96 0.81", "146 (Ga2Zn) 1.84 1.91 5.72 5.34 5.92 5.73 0.08", "147 (Ga2Zn) 1.86 1.96 5.35 5.14 5.48 5.35 0.41", "148 (InGaZn) 1.85 2.11 3.27 3.02 3.38 3.27 0.53", "149 (Zn3) 1.84 1.93 3.48 3.17 3.64 3.50 0.20", "150 (InGaZn2) 1.92 2.17 -2.00 -1.92 -2.06 -2.00 0.18", "151 (GaZn2) 1.82 2.03 -4.53 -4.30 -4.73 -4.54 0.74", "152 (GaZn2) 1.80 1.95 -3.12 -2.92 -3.30 -3.13 0.99", "153 (Ga2Zn) 1.84 1.99 5.28 4.94 5.48 5.29 0.44"], "mean_size_of_C_Q_MHz": {"all": {"r²SCAN": 3.74, "LAK": 3.51, "HSE06": 3.88, "semicore r²SCAN": 3.74}, "the 47 with 3 metals": {"r²SCAN": 4.71, "LAK": 4.4, "HSE06": 4.89, "semicore r²SCAN": 4.72}, "the 37 with 4 metals": {"r²SCAN": 2.51, "LAK": 2.38, "HSE06": 2.6, "semicore r²SCAN": 2.51}}}, "run_times": ["r²SCAN ground state, with core levels and field gradients, in VASP (154 atoms): 494 s on 16 vCPUs (AMD EPYC).", "LAK ground state, with core levels and field gradients, in VASP (154 atoms): 692 s on 16 vCPUs (AMD EPYC).", "HSE06 ground state, with core levels and field gradients, in VASP (154 atoms): 1,995 s on 16 vCPUs (Intel Xeon).", "semicore r²SCAN ground state, with core levels and field gradients, in VASP (154 atoms): 2,178 s on 16 vCPUs (AMD EPYC)."]}